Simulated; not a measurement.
{"formula": "MnF4", "space_group": "Pnma", "property": "effective masses", "method": {"name": "r²SCAN+U+rVV10 without spin–orbit coupling or phonons, as the bare bands' conductivity masses, averaged over each edge's carriers at 300 K", "program": "The DFT code and BoltzTraP2 26.3.1"}, "notes": ["A carrier's mass is the harmonic mean over directions.", "The distance to the next band is the least at one k-point, among the states within 0.1 eV of the edge.", "The moments are held in their order, which a real crystal may have lost at 300 K. Another order, even of nearly the same energy, can halve or double a heavy mass.", "Values are capped at 50 mₑ. A heavier mass is only rough, and the interpolation's noise can make it far too light.", "These masses can depend strongly on the U, and with the same U two codes differed by a quarter in one of our tests. Real carriers in such a crystal may hop as small polarons, which are left out.", "Coordinates of k are in the reciprocal axes of the conventional cell.", "The remaining notes are on the crystal's structure and ground state.", "In our tests on five chlorides and bromides, the gap in r²SCAN with a U was up to 1.5 eV too narrow. We have tested no fluoride, whose gap may be several eV too narrow.", "r²SCAN+U+rVV10 can choose the wrong magnetic order, or give one to a crystal that really has none."], "caution": "Some of these results are doubtful; see the notes after them.", "structure": {"cell": {"a": 7.089, "b": 8.039, "c": 9.079}, "sites": [["Mn", "8d", 0.14, 0.0636, 0.2503], ["F", "4c", 0.0916, 0.25, 0.1249], ["F", "4c", 0.188, 0.25, 0.3762], ["F", "8d", 0.0897, 0.5791, 0.1175], ["F", "8d", 0.11, 0.5752, 0.6868], ["F", "8d", 0.1901, 0.576, 0.3864]], "relaxed_in": "r²SCAN+U+rVV10 (U = 1.7 eV on Mn)", "starting_structure": "a guess, made by putting other elements into another crystal's structure, and relaxing or resizing it with learned potentials"}, "values": {"electron_mass_mₑ": 1.8, "electron_masses_by_direction_mₑ": {"along a": 0.63, "along b": 38, "along c": "over 50"}, "electron_density_of_states_mass_mₑ": 5.9, "effective_density_of_conduction_states_at_300_K_per_cm3": 3.6e+20, "conduction_bottom_at": "Γ", "distance_to_the_next_conduction_band_of_its_spin_eV": 0.0, "hole_mass_mₑ": 19, "hole_masses_by_direction_mₑ": {"along b": 7.0, "along c": "over 50", "along a": "over 50"}, "hole_density_of_states_mass_mₑ": 24, "effective_density_of_valence_states_at_300_K_per_cm3": 2.9e+21, "valence_top_at": "near k = (0.25, 0, 0)", "distance_to_the_next_valence_band_of_its_spin_eV": 0.0}, "ground_state": {"method": "r²SCAN+U+rVV10", "program": "dft", "energy_above_hull_meV_per_atom": 38, "magnetic_order": "antiferromagnetic"}, "notes_on_the_results": {"notes": ["Electrons, whose edge lies at Γ: 0.63 mₑ along a, 38.1 along b and 78 along c, with a harmonic mean of 1.83. Their density-of-states mass, with all bands and valleys, is 5.88 mₑ. At the edge's own wavevector, the next band of its spin lies 0.04 eV higher. Among the states within 0.1 eV of the edge, that vertical distance falls to zero.", "The valence band comes within 0.02 eV of its top at Γ too.", "Holes, whose edge lies at a point near k = (0.25, 0, 0): 7.05 mₑ along b, 110 along c and over 120 along a, with a harmonic mean of 18.8. Their band comes within 0.02 eV of that edge at Γ, where the gap counts as direct. Their density-of-states mass, with all bands and valleys, is 24.0 mₑ. At the edge's own wavevector, the next band of its spin lies 0.01 eV lower. Among the states within 0.1 eV of the edge, that vertical distance falls to zero.", "The gap of these bands, 1.98 eV, is well under HSE06's, 3.53, but HSE06 can overstate the gaps of such compounds, so either may be the nearer.", "The remaining notes are on the crystal's structure and ground state.", "The crystal lies 38 meV per atom above another structure of this formula, one from the Materials Project in space group I4_1/a."], "on_the_method": {"known_error": "We have no test on magnets or on bands as narrow as its holes', whose masses depend strongly on the functional and the U, and whose real carriers often hop as small polarons."}}, "run_times": {"this_property": ["r²SCAN+U+rVV10 single point with band energies, 7 runs (40 atoms, 72 k-points, spin-polarised): from 59 s (bands at 30 k-points) to 5.1 min (bands at 240 k-points) on 16 vCPUs, summing to 23 min.", "BoltzTraP2, band interpolation and Boltzmann transport (40 atoms, 24 bands, 400 irreducible k-points): 6 s on 4 vCPUs (Intel Xeon).", "Together these used 6.2 vCPU-hours."]}}